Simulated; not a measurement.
{"formula": "La3BiN", "space_group": "P6_3/mmc", "property": "orbital make-up of the electronic states", "method": {"name": "r²SCAN+rVV10, with Löwdin's projections of the states", "program": "our DFT code", "known_error": "In our tests on 61 crystals, our DFT code and VASP agreed within 0.05 eV on a centre and 1 point on a share nine times in ten, but another choice of orbitals often changes a share by 10 to 60% of itself, and typically moves a centre by 0.1 eV, or by 0.3 for an early metal's d and 0.7 for a metal's p."}, "notes": ["Our DFT code projects the states on free atoms' orbitals, made orthogonal by Löwdin's method, and our own script averages over energy, so counts and shares are approximate.", "A shell's centre is the mean energy of the middle 80% of its filled states, over all its element's atoms, and its marks are the means around their 10% and 90% points. Its count includes its share of the bonds, so a formally empty shell has one too.", "What a shell has below the lowest energy that is counted, as in the 2s bands of N, O and F, is left out, so its count can be short.", "Energies are from the Fermi level, and states are counted down to −12 eV, or −17 for Bi 6s. A shell may have gaps between its marks, so its centre is a mean and needn't be a level. Weight in a distant band can pull a mark far out, and the centre too.", "Densities of states are of both spins, and are converged to about 5%, except beside narrow peaks and in dips. Those at the Fermi level are averaged over about 0.1 eV, so beside a steep edge they take in its tail.", "The rest of the states lies in shells that aren't named, such as most elements' outer s, or in no orbital, as between the atoms. Most metals' empty p shells aren't projected on, so their neighbours' counts and shares take in part of that weight.", "The d shell of La is wide enough to take in part of the neighbours' states, so its weight in the filled states and at the Fermi level can be too high.", "The f shell of La is empty in the free atom, so its count is mixed in from other states, and its weight in the filled states and at the Fermi level depends much on the projection.", "These states are calculated without spin–orbit coupling, which would split Bi 6p."], "caution": "The crystal's structure or ground state is in some doubt; see the notes after the results.", "structure": {"cell": {"a": 7.139, "c": 6.001}, "sites": [["La", "6h", 0.8363, 0.6726, 0.25], ["Bi", "2c", "1/3", "2/3", 0.25], ["N", "2a", 0, 0, 0]], "relaxed_in": "r²SCAN+rVV10", "starting_structure": "a calculated one from the Open Quantum Materials Database"}, "values": {"filled_shells": {"La 5d": {"electrons_per_atom": 2.0, "centre_eV": -2.07, "lower_mark_eV": -4.5, "upper_mark_eV": -0.2}, "La 4f": {"electrons_per_atom": 0.2, "centre_eV": -2.07, "lower_mark_eV": -3.8, "upper_mark_eV": -0.2}, "Bi 6s": {"electrons_per_atom": 1.6, "centre_eV": -11.05, "lower_mark_eV": -11.2, "upper_mark_eV": -11.0}, "Bi 6p": {"electrons_per_atom": 3.6, "centre_eV": -2.66, "lower_mark_eV": -3.7, "upper_mark_eV": -2.1}, "N 2p": {"electrons_per_atom": 3.8, "centre_eV": -3.53, "lower_mark_eV": -4.1, "upper_mark_eV": -2.5}}, "states_at_the_fermi_level_per_eV_per_atom": 0.64, "mean_states_per_eV_per_atom_in_ranges_from_the_fermi_level": {"−1.5 to 0 eV": 0.4, "−0.3 to 0 eV": 0.76, "0 to 0.3 eV": 0.67, "0 to 1.5 eV": 0.95}, "shares_at_the_fermi_level_percent": {"La 5d": 79, "La 4f": 9, "Bi 6p": 3, "N 2p": 3, "the rest": 6}, "states_at_the_fermi_level_per_eV_per_atom_of_its_element": {"La 5d": 0.84, "La 4f": 0.097, "Bi 6s": 0.01, "Bi 6p": 0.11, "N 2p": 0.081}}, "ground_state": {"method": "r²SCAN+rVV10", "program": "our DFT code", "energy_above_hull_meV_per_atom": 19, "magnetic_order": "ferromagnetic", "kind_of_order_is_decided_in_this_method": false}, "notes_on_the_results": {"notes": ["Within 1.5 eV of the Fermi level the density of states, per eV and atom and averaged over about 0.1 eV, is highest (1.39) at the upper end of that range. Unaveraged, it is under 0.002, as in a gap or a very light band, from about −1.52 to −1.17 eV.", "The remaining notes are on the crystal's structure and ground state.", "The magnetic order is undecided, since a rougher run with opposed spins, which are slight within the atomic spheres, ended near or below parallel spins and wasn't followed up. DFT often gives a metal weak moments that the real one lacks, so this one's may not be real."]}, "run_times": {"this_property": ["Our DFT code, r²SCAN+rVV10 single point with density of states (10 atoms, 6×6×6 k-mesh, 11×11×11 k-mesh for the density of states, spin-polarised): 51 s on 16 vCPUs (AMD EPYC)."]}}